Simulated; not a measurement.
{"formula": "Mg4Pd2PtAu", "space_group": "R-3m", "property": "Bader charges", "method": {"name": "r²SCAN, with Bader's analysis of the density", "program": "our DFT code", "known_error": "In our tests on over 100 crystals, our DFT code's and VASP's mean charges of an element differed by 0.01 e in the median, and by about 0.3 e at most, in perchlorates, where our DFT code's match a calculation with all the electrons."}, "notes": ["A Bader charge is not an oxidation state: in a salt it's usually smaller, and in an alloy it also counts how the atoms share the space.", "Our own script averages the atoms' charges, and gives any maximum of the density on a bond between two like atoms of a non-metal or metalloid to those atoms.", "Electrons between the atoms, as in an electride, count as an atom's unless the density has a maximum there.", "The values leave out spin–orbit coupling."], "structure": {"cell": {"a": 4.496, "c": 22.024}, "sites": [["Mg", "6c", 0, 0, 0.1229], ["Mg", "6c", 0, 0, 0.3729], ["Pd", "6c", 0, 0, 0.2497], ["Pt", "3a", 0, 0, 0], ["Au", "3b", 0, 0, 0.5]], "relaxed_in": "r²SCAN", "starting_structure": "a calculated one from the Alexandria database"}, "values": {"mean_charges_e": {"Mg": 1.61, "Pd": -1.28, "Pt": -2.12, "Au": -1.76}, "mean_basin_volumes_Å3": {"Mg": 5.4, "Pd": 24.2, "Pt": 29.6, "Au": 28.8}}, "ground_state": {"method": "r²SCAN", "program": "our DFT code", "energy_above_hull_meV_per_atom": 9, "magnetic_order": "none"}, "run_times": {"this_property": ["Our DFT code, r²SCAN single point with Bader charges (8 atoms, 864 k-points): 22 s on 4 vCPUs (AMD EPYC)."]}}